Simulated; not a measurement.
{"formula": "SrSn2Te3", "space_group": "Pmc2_1", "property": "relaxed structure and formation energy", "method": {"name": "r²SCAN+rVV10", "program": "our DFT code"}, "notes": ["A learned potential took the relaxation's first steps, and DFT finished it. No distortion of lower symmetry was looked for, except any that an order of spins or orbitals brings, so the crystal may be unstable against one.", "The values with spin–orbit coupling rest on a further run, with no atom moved. All the others leave it out. In our tests on six compounds, our DFT code and VASP differed by 0.01 eV per atom on average in the coupling's effect on the formation energy.", "The hull is built from a list of measured and predicted phases of these elements, in the same method. Most of those were relaxed by a learned potential and then loosely by DFT, which in a few left the potential's cell as it was.", "A label such as Sn1 counts that element's sites, in the structure's order.", "The formation energy is relative to fcc Sr (ferromagnetic in r²SCAN+rVV10, unlike the real metal; the moments lower that metal by about 8 meV per Sr atom), grey Sn and trigonal Te.", "Without spin–orbit coupling, a narrow gap in r²SCAN+rVV10 of a compound of Sb, Te, Hg or Tl can be too wide as well as too narrow."], "values": {"formation_energy_eV_per_atom": -0.786, "energy_above_hull_meV_per_atom": 83, "cohesive_energy_eV_per_atom": 3.52, "band_gap_eV": 0.72, "gap_is_direct": true, "least_direct_gap_eV": 0.72, "density_g_per_cm3": 5.84, "volume_Å3_per_atom": 33.55, "magnetic_order": "none", "formation_energy_with_spin_orbit_eV_per_atom": -0.775, "band_gap_with_spin_orbit_eV": 0.62, "least_direct_gap_with_spin_orbit_eV": 0.68, "dimensions_of_bonding": 3, "is_polar": true, "nearest_neighbours_Å": {"Sn–Te": 2.92, "Sr–Te": 3.35}, "neighbours": {"Sr": "7 Te at 3.35 to 3.81 Å and 2 Sn at 3.63 and 3.65 Å", "Sn1": "5 Te (1 at 2.92, 2 at 3.16 and 2 at 3.22 Å) and 2 Sr at 3.63 and 3.65 Å", "Sn2": "6 Te at 3.02 to 3.60 Å", "Te1": "5 Sn (1 at 2.92, 2 at 3.02 and 2 at 3.60 Å) and 1 Sr at 3.81 Å", "Te2": "2 Sn at 3.16 Å and 4 Sr (2 at 3.36 and 2 at 3.44 Å)", "Te3": "4 Sn (1 at 3.05, 2 at 3.22 and 1 at 3.23 Å) and 2 Sr at 3.35 Å"}, "shortest_distances_of_other_pairs_Å": {"Sn–Sn": 3.96}, "lowest_mixture_of_other_formulas": [{"formula": "SnTe", "space_group": "Fm-3m", "share_of_atoms": 0.667, "formation_energy_eV_per_atom": -0.283, "structure_is_from": "the Materials Project"}, {"formula": "SrTe", "space_group": "Fm-3m", "share_of_atoms": 0.333, "formation_energy_eV_per_atom": -2.04, "structure_is_from": "the Materials Project"}], "energy_above_that_mixture_meV_per_atom": 83}, "structure": {"cell": {"a": 4.321, "b": 11.786, "c": 7.905}, "sites": [["Sr", "2a", 0, 0.1264, 0], ["Sn", "2a", 0, 0.1799, 0.4544], ["Sn", "2b", 0.5, 0.4918, 0.4885], ["Te", "2a", 0, 0.3723, 0.6864], ["Te", "2b", 0.5, 0.0628, 0.6878], ["Te", "2b", 0.5, 0.2944, 0.2055]], "relaxed_in": "r²SCAN+rVV10", "before_relaxation": {"source": "a calculated one from the Alexandria database", "space_group": "Pmc2_1", "cell": {"a": 4.365, "b": 11.919, "c": 7.968}, "sites": [["Sr", "2a", 0, 0.1277, 0], ["Sn", "2a", 0, 0.1808, 0.4591], ["Sn", "2b", 0.5, 0.4924, 0.4893], ["Te", "2a", 0, 0.3745, 0.692], ["Te", "2b", 0.5, 0.0596, 0.6906], ["Te", "2b", 0.5, 0.2936, 0.2082]]}}, "notes_on_the_results": {"notes": ["Through its 7 Te, Sr shares faces with 2 Sr and 1 Sn, edges with 2 Sr and 4 Sn, and corners with 4 Sr and 10 Sn. Through its 5 Te, Sn1 shares a face with 1 Sr, edges with 2 Sr and 4 Sn, and corners with 6 Sr and 4 Sn (Sn–Te–Sn 134 to 140°). Through its 6 Te, Sn2 shares faces with 2 Sn, edges with 2 Sr and 4 Sn, and corners with 4 Sr and 8 Sn (Sn–Te–Sn 125 to 140°).", "Another structure of this formula, one from Alexandria in space group Immm, lies 42 meV per atom below the crystal. That structure has a formation energy of −0.828 eV per atom and 33.8 Å³ per atom, and is listed with 6 atoms in its primitive cell. On its own mesh of k-points, that structure's gap is 0.9 eV in r²SCAN+rVV10 (a full calculation, which looks between those k-points, may find it up to 1 eV narrower, or closed).", "No moments survive from a start with parallel spins.", "The band gap is direct, at the zone-boundary point k = (0.5, 0, 0). Here k is in the reciprocal axes of the conventional cell."], "on_the_method": {"known_error": "On compounds with a large volume per atom in our tests, it missed measured formation enthalpies by 0.06 eV per atom and volumes by 1.7% on average. Its competing phases and elements may have used any of our builds. Put on one zero, their energies agreed within 0.13 meV per atom in nine of ten, but about one magnetic run in fifty ended in another state."}}, "run_times": {"relaxation_and_ground_state": ["The learned potential PET-MAD, first guess at the structure, which DFT may not use (12 atoms): 17 s on 4 vCPUs (AMD EPYC).", "Our DFT code, r²SCAN+rVV10 single point, 3 runs (12 atoms): from 18 s (36 k-points) to 30 s (120 k-points) on 4 vCPUs (AMD EPYC), summing to 69 s.", "Our DFT code, r²SCAN+rVV10 relaxation (12 atoms, 48 k-points, 7 steps): 17 s on 16 vCPUs (AMD EPYC).", "Our DFT code, r²SCAN+rVV10 single point with band energies, 2 runs (12 atoms, 60 k-points): 15 s (bands at 37 k-points) and 24 s (bands at 91 k-points) on 16 vCPUs (AMD EPYC).", "Our DFT code, r²SCAN+rVV10+SOC single point with band energies (12 atoms, 36 k-points, bands at 12 k-points): 30 s on 16 vCPUs (AMD EPYC).", "Our DFT code, r²SCAN+rVV10+SOC single point with band energies (12 atoms, 36 k-points, with a search for the band edges over many further k-points): 56 s on 16 vCPUs (Intel Xeon).", "Together these used 44 vCPU-minutes."]}}